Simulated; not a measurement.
{"formula": "PF5", "space_group": "I4/m", "property": "orbital make-up of the electronic states", "method": {"name": "r²SCAN+rVV10, with Löwdin's projections of the states", "program": "our DFT code", "known_error": "In our tests on 61 crystals, our DFT code and VASP agreed within 0.05 eV on a centre and 1 point on a share nine times in ten, but another choice of orbitals often changes a share by 10 to 60% of itself, and typically moves a centre by 0.1 eV, or by 0.3 for an early metal's d and 0.7 for a metal's p."}, "notes": ["Our DFT code projects the states on free atoms' orbitals, made orthogonal by Löwdin's method, and our own script averages over energy, so counts and shares are approximate.", "A shell's centre is the mean energy of the middle 80% of its filled states, over all its element's atoms, and its marks are the means around their 10% and 90% points. Its count includes its share of the bonds, so a formally empty shell has one too.", "What a shell has below the lowest energy that is counted, as in the 2s bands of N, O and F, is left out, so its count can be short.", "Energies are from the valence-band top, and states are counted down to −12 eV. A shell may have gaps between its marks, so its centre is a mean and needn't be a level. Weight in a distant band can pull a mark far out, and the centre too.", "The shares of the highest filled and the lowest empty state are means over any states that are degenerate with them. Those within 0.3 eV can differ, since a flatter band nearby can outweigh that state.", "The remaining notes are on the crystal's structure and ground state.", "The gap of a halide in r²SCAN+rVV10 is typically 25 to 35% too narrow, by our tests."], "caution": "Some of these results are doubtful; see the notes after them.", "values": {"filled_shells": {"P 3p": {"electrons_per_atom": 0.9, "centre_eV": -6.06, "lower_mark_eV": -9.0, "upper_mark_eV": -3.7}, "F 2p": {"electrons_per_atom": 5.5, "centre_eV": -2.67, "lower_mark_eV": -6.2, "upper_mark_eV": -0.6}}, "shares_within_0.3_eV_of_the_valence_band_top_percent": {"F 2p": 100}, "shares_within_0.3_eV_of_the_conduction_band_bottom_percent": {"F 2p": 27, "P 3p": 2, "the rest": 71}, "shares_of_the_highest_filled_state_percent": {"F 2p": 100}, "shares_of_the_lowest_empty_state_percent": {"F 2p": 26, "the rest": 74}}, "structure": {"cell": {"a": 6.125, "c": 3.584}, "sites": [["P", "2a", 0, 0, 0], ["F", "2b", 0, 0, 0.5], ["F", "8h", 0.0617, 0.2473, 0]], "relaxed_in": "r²SCAN+rVV10", "starting_structure": "a guess, made by putting other elements into another crystal's structure, and relaxing or resizing it with learned potentials"}, "ground_state": {"method": "r²SCAN+rVV10", "program": "our DFT code", "energy_above_hull_meV_per_atom": 131, "magnetic_order": "none"}, "notes_on_the_results": {"notes": ["The rest of the states lies in shells that aren't named, such as most elements' outer s, or in no orbital, as between the atoms. At the conduction-band bottom it is so large that the named shells are a poor description.", "The remaining notes are on the crystal's structure and ground state.", "The crystal lies 131 meV per atom above another structure of this formula, one from the Materials Project in space group P6_3/mmc, made of separate PF₅ molecules."]}, "run_times": {"this_property": ["Our DFT code, r²SCAN+rVV10 single point with density of states (6 atoms, 8×8×8 k-mesh, 18×18×18 k-mesh for the density of states): 9 s on 16 vCPUs (AMD EPYC)."]}}